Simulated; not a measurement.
{"formula": "Y3Fe5O12", "space_group": "Ia-3d", "property": "the elastic constants, and the bulk, shear and Young's moduli, in a hybrid", "method": {"name": "small strains in a hybrid, starting from the crystal as relaxed in PBE0", "program": "dft", "run_in": "PBE0", "as_run": ["The DFT code strained the relaxed crystal in PBE0. Its stresses aren't corrected for its coarse k-mesh, since r²SCAN may not hold this insulator's state."], "in_general": "The crystal is strained slightly along each independent direction, in the hybrid that relaxed it and its own magnetic order. Each cell's atoms are relaxed on a coarse k-mesh, and r²SCAN's change of stress on a fine one corrects for that, except in a magnetic or correlated insulator, or where a strain nearly closes r²SCAN's gap. The moduli are Hill's means at 0 K. The DFT code relaxes the crystal and each strained cell's atoms, and gives the stresses. Our own scripts combine them and fit the constants."}, "notes": ["The DFT code strained the relaxed crystal in PBE0. Its stresses aren't corrected for its coarse k-mesh, since r²SCAN may not hold this insulator's state."], "values": {"bulk_modulus_in_GPa": 165, "shear_modulus_in_GPa": 79, "Young's_modulus_in_GPa": 204}, "structure": {"cell": {"a": 12.367}, "sites": [["Y", "24c", 0.125, 0, 0.25], ["Fe", "16a", 0, 0, 0], ["Fe", "24d", 0.375, 0, 0.25], ["O", "96h", 0.0268, 0.0563, 0.6508]], "relaxed_in": "PBE0", "starting_structure": "a measured one from the Crystallography Open Database"}, "notes_on_the_results": {"notes": ["Elastic constants in GPa (atoms relaxed under strains of about 1%): C₁₁ = 271, C₁₂ = 112, C₄₄ = 78.7.", "A polycrystal, by Hill's mean: bulk modulus 165 GPa, shear modulus 79.0 GPa, Young's modulus 204 GPa, Poisson's ratio 0.29."]}, "run_times": {"this_calculation": ["PBE0 relaxation in a fixed cell for the elastic constants, 3 runs (80 atoms, 2 k-points, spin-polarised): from 17 min (2 steps) to 41 min (8 steps) on 32 vCPUs, summing to 90 min."]}}